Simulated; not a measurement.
{"material": "amorphous Ga₂O₃ on monolayer WSe₂", "family": "amorphous insulators on monolayer channels", "design": {"channel": "WSe2", "host": "Ga", "guest": null, "share": 0.5, "nitrogen": 0}, "what": "one periodic stack of amorphous Ga₂O₃ and monolayer WSe₂, with two interfaces", "formula": "Ga58W12H8O91Se24", "method": "A stack is periodic, with one perfect trigonal prismatic sheet of 12 formula units between the two faces of a film of the insulator. The film was melted and quenched alone by the learned potential PET-MAD, with every mass set to 25 u, and four hydrogens on each face, which extra anions balance (two H₂O in an oxide). Restraints kept it within 21 Å, the anions apart, and each hydrogen on an anion near its face. That potential, with D3's dispersion, laid the sheet on the film and set the stack's height. Then r²SCAN+rVV10 relaxed its atoms for up to about eight steps at Γ, and r²SCAN at one other k-point lined up the sheet and the film's middle by the potentials at their atoms. The insulator's edges are medians over 6 cells of the glass alone, which PET-MAD quenched and r²SCAN relaxed. They are from PBE0 with 1/ε∞ of exact exchange, in one snapshot of PET-MAD's zero-point and 300 K vibrations. The sheet is cut from the 2H crystal, as r²SCAN+rVV10 relaxes that. Its edges are the free sheet's in HSE06, each moved as spin–orbit coupling moves r²SCAN's. The code is our DFT code, but for the crystal, the spin–orbit shifts and the glass's ε∞, which are VASP's.", "check_against_measurements": {"summary": "This method failed its check, against 20 barriers for holes by photoemission on MoS₂ and WS₂ of one or more layers. A change of insulator was 1.31 eV off (root mean square), where 0.5 was allowed and predicting no change gives 1.28. The values were 1.0 eV off, and the worst, one each of TiO₂ and ZnO, 2.5 eV. Three changes of channel on silica were 0.95 eV off, against 0.57. Six conduction edges by internal photoemission were from 0.4 eV too low to 1.4 eV too high. These figures are from before hydrogen was tethered to the anions in the melt. The channel's gap, which the barrier for electrons subtracts, is unchecked, as are the density, the permittivity and the bonds.", "properties": {}}, "caveats": ["The barriers rest on the dipoles of the film's faces, which the potential and the assumed amount of hydrogen set, and the standard errors leave that out. The potential feels no long-range field, and nothing keeps a film unpolarised. So a stack's barriers are for the film's middle, between faces whose own can differ by 2 eV. An insulator that is grown on a sheet may meet it quite differently, and its screening of the sheet's gap isn't included.", "A stack has a gap if r²SCAN gives it over 0.3 eV at its one k-point. The others are averaged in, and the mean is unsound if they are the majority.", "By our own rule, a cell is partly crystallised if its cations' strongest Bragg peak is over half a perfect crystal's. Glassy ones have 0.15 to 0.4 of it, and some lie between.", "The hybrid's gaps of these glasses can miss those of real films by about 2 eV either way. Silica's is 9.9 eV against a measured 8.9 (Afanas'ev and Stesmans, 2000).", "The quick quench leaves defects in some films, such as molecules of water, or silicon with under four anions."], "this_stack": {"electron_barrier_ev": -0.298, "hole_barrier_ev": 3.221, "r2scan_gap_at_one_k_point_ev": 1.732}, "mean_of_all_stacks": {"electron_barrier_ev": -0.771, "hole_barrier_ev": 3.694, "percent_with_a_gap": 100.0}, "partly_crystallised": false, "strongest_bragg_peak_of_the_cations": 0.263, "closest_pair_across_without_hydrogen": {"atoms": "Se–O", "angstrom": 2.99}, "hydrogens_on_no_anion": 0, "oxygens_with_two_or_more_hydrogens": 1, "quench_ps": 15.3, "structure_from_learned_potential": {"lattice_angstrom": [[11.424, 0.0, 0.0], [-5.712, 9.894, 0.0], [0.0, 0.0, 26.03]], "sites_fractional": [["W", 0.1663, 0.6579, 0.0583], ["Se", 0.8339, 0.3253, 0.9936], ["Se", 0.8323, 0.3256, 0.1209], ["W", 0.333, 0.9896, 0.0581], ["Se", 0.0006, 0.6584, 0.9939], ["Se", 0.999, 0.6566, 0.1223], ["W", 0.1673, 0.1574, 0.058], ["Se", 0.8337, 0.8244, 0.9941], ["Se", 0.8327, 0.8244, 0.1222], ["W", 0.3331, 0.4918, 0.0582], ["Se", 0.9997, 0.1582, 0.9947], ["Se", 0.0007, 0.1577, 0.121], ["W", 0.4997, 0.8248, 0.0582], ["Se", 0.1669, 0.492, 0.9941], ["Se", 0.1661, 0.4911, 0.1223], ["W", 0.5004, 0.3251, 0.0576], ["Se", 0.166, 0.9874, 0.9954], ["Se", 0.1666, 0.9908, 0.1221], ["W", 0.6668, 0.6578, 0.058], ["Se", 0.3338, 0.3254, 0.9943], ["Se", 0.3336, 0.3244, 0.1217], ["W", 0.8328, 0.9906, 0.0581], ["Se", 0.4999, 0.6581, 0.9943], ["Se", 0.5001, 0.6583, 0.1221], ["W", 0.667, 0.1583, 0.0574], ["Se", 0.3331, 0.8238, 0.994], ["Se", 0.3332, 0.8243, 0.1223], ["W", 0.8331, 0.4921, 0.0574], ["Se", 0.4992, 0.1571, 0.9937], ["Se", 0.4998, 0.1573, 0.1207], ["W", 0.9987, 0.8227, 0.0585], ["Se", 0.6665, 0.4917, 0.9936], ["Se", 0.6665, 0.4907, 0.1218], ["W", 0.0001, 0.3257, 0.058], ["Se", 0.6667, 0.9909, 0.994], ["Se", 0.667, 0.9927, 0.1217], ["O", 0.2326, 0.6555, 0.6261], ["O", 0.4425, 0.923, 0.4527], ["O", 0.1101, 0.5007, 0.5127], ["Ga", 0.5404, 0.0069, 0.7569], ["Ga", 0.4715, 0.7192, 0.7637], ["O", 0.8695, 0.2566, 0.4867], ["O", 0.1431, 0.7764, 0.5493], ["Ga", 0.8206, 0.8048, 0.5776], ["O", 0.147, 0.1199, 0.8995], ["Ga", 0.2659, 0.8361, 0.8137], ["O", 0.9221, 0.8478, 0.7303], ["O", 0.6372, 0.5967, 0.7173], ["O", 0.162, 0.0541, 0.423], ["O", 0.0785, 0.9422, 0.3194], ["O", 0.5128, 0.8801, 0.6037], ["O", 0.4207, 0.535, 0.4726], ["Ga", 0.5397, 0.6021, 0.6583], ["Ga", 0.1024, 0.8258, 0.613], ["Ga", 0.1078, 0.9721, 0.8507], ["Ga", 0.5698, 0.4956, 0.7845], ["O", 0.4323, 0.0916, 0.7607], ["O", 0.775, 0.4043, 0.6701], ["O", 0.7274, 0.8811, 0.3263], ["Ga", 0.3046, 0.9984, 0.7111], ["Ga", 0.7075, 0.2186, 0.6772], ["O", 0.9293, 0.6162, 0.7757], ["O", 0.8316, 0.9758, 0.5759], ["Ga", 0.5555, 0.2496, 0.3924], ["Ga", 0.25, 0.2744, 0.6911], ["O", 0.7356, 0.0922, 0.395], ["Ga", 0.1973, 0.6453, 0.5567], ["Ga", 0.7655, 0.7882, 0.4632], ["Ga", 0.1181, 0.094, 0.3616], ["O", 0.4277, 0.3927, 0.6804], ["Ga", 0.5988, 0.3874, 0.6872], ["O", 0.8741, 0.847, 0.3937], ["O", 0.2847, 0.9957, 0.8483], ["O", 0.4642, 0.3372, 0.4113], ["O", 0.0826, 0.1391, 0.5237], ["Ga", 0.5163, 0.1209, 0.2801], ["Ga", 0.7437, 0.7636, 0.7509], ["O", 0.4806, 0.5717, 0.3596], ["O", 0.7669, 0.6566, 0.3217], ["Ga", 0.8051, 0.2717, 0.4228], ["Ga", 0.8682, 0.6551, 0.8366], ["O", 0.4894, 0.8425, 0.2452], ["O", 0.934, 0.8388, 0.499], ["O", 0.4593, 0.1108, 0.3484], ["O", 0.5338, 0.1989, 0.6606], ["Ga", 0.5432, 0.4732, 0.4599], ["O", 0.9488, 0.123, 0.7154], ["O", 0.6597, 0.0009, 0.511], ["O", 0.4157, 0.3258, 0.8155], ["O", 0.4507, 0.839, 0.3414], ["O", 0.9909, 0.3941, 0.4045], ["O", 0.5308, 0.3725, 0.5181], ["O", 0.6912, 0.6145, 0.4311], ["Ga", 0.9346, 0.3749, 0.544], ["Ga", 0.4107, 0.1053, 0.6098], ["O", 0.1645, 0.6661, 0.8377], ["Ga", 0.0642, 0.5426, 0.6634], ["O", 0.2283, 0.842, 0.3542], ["O", 0.6388, 0.8186, 0.4224], ["O", 0.1799, 0.8624, 0.7545], ["Ga", 0.9503, 0.1978, 0.6435], ["O", 0.0102, 0.372, 0.3006], ["Ga", 0.0529, 0.5544, 0.7886], ["O", 0.7008, 0.1706, 0.7471], ["O", 0.4368, 0.5572, 0.7942], ["O", 0.6923, 0.7716, 0.6347], ["O", 0.9383, 0.2345, 0.5754], ["O", 0.9712, 0.6104, 0.459], ["O", 0.067, 0.0669, 0.8072], ["O", 0.8046, 0.4716, 0.8533], ["Ga", 0.8651, 0.1037, 0.5214], ["Ga", 0.0241, 0.5461, 0.2934], ["O", 0.4386, 0.6718, 0.6926], ["O", 0.7558, 0.3566, 0.5546], ["O", 0.1862, 0.335, 0.7479], ["O", 0.4788, 0.0846, 0.5488], ["Ga", 0.3904, 0.781, 0.6569], ["O", 0.2428, 0.3865, 0.3768], ["O", 0.9333, 0.3642, 0.7927], ["O", 0.6253, 0.4756, 0.6209], ["O", 0.2537, 0.6394, 0.4147], ["O", 0.7349, 0.3493, 0.3713], ["O", 0.273, 0.9524, 0.6392], ["Ga", 0.2698, 0.0094, 0.3253], ["O", 0.6003, 0.2103, 0.8452], ["Ga", 0.835, 0.2705, 0.2688], ["O", 0.5605, 0.3976, 0.314], ["O", 0.7536, 0.1001, 0.6493], ["Ga", 0.3186, 0.8049, 0.2884], ["O", 0.2781, 0.1926, 0.3248], ["O", 0.4345, 0.9249, 0.6988], ["Ga", 0.2902, 0.3838, 0.8071], ["Ga", 0.732, 0.3155, 0.7978], ["Ga", 0.3421, 0.8272, 0.3984], ["O", 0.9611, 0.6192, 0.342], ["Ga", 0.0349, 0.0348, 0.7404], ["Ga", 0.135, 0.1168, 0.5863], ["O", 0.8627, 0.6625, 0.572], ["O", 0.9832, 0.5107, 0.596], ["O", 0.3456, 0.9748, 0.2652], ["Ga", 0.764, 0.4904, 0.3257], ["Ga", 0.4644, 0.3914, 0.5824], ["Ga", 0.9761, 0.7056, 0.5136], ["O", 0.8748, 0.0112, 0.4599], ["Ga", 0.4335, 0.1693, 0.8225], ["O", 0.8368, 0.4359, 0.2689], ["O", 0.8825, 0.2047, 0.2147], ["O", 0.0179, 0.6952, 0.6629], ["O", 0.9863, 0.8035, 0.8708], ["O", 0.9804, 0.352, 0.6795], ["O", 0.438, 0.5382, 0.5899], ["O", 0.2064, 0.0984, 0.709], ["Ga", 0.6085, 0.9248, 0.3019], ["O", 0.6354, 0.3842, 0.7584], ["Ga", 0.0112, 0.7475, 0.7279], ["Ga", 0.3551, 0.555, 0.4091], ["O", 0.0278, 0.9315, 0.602], ["O", 0.4332, 0.8486, 0.7964], ["O", 0.1891, 0.348, 0.8654], ["Ga", 0.8025, 0.4928, 0.6048], ["O", 0.3323, 0.2082, 0.5909], ["Ga", 0.4831, 0.9231, 0.5339], ["O", 0.7161, 0.6562, 0.8126], ["Ga", 0.6029, 0.2528, 0.518], ["O", 0.1402, 0.5883, 0.7277], ["Ga", 0.3995, 0.3709, 0.3495], ["Ga", 0.081, 0.5437, 0.4462], ["Ga", 0.0422, 0.0173, 0.4727], ["Ga", 0.6192, 0.9664, 0.4423], ["O", 0.6709, 0.1091, 0.2852], ["O", 0.6504, 0.8508, 0.7579], ["O", 0.5489, 0.2571, 0.236], ["O", 0.6244, 0.2181, 0.4521], ["Ga", 0.6663, 0.7043, 0.3658], ["Ga", 0.8294, 0.9916, 0.3844], ["Ga", 0.481, 0.6486, 0.5315], ["Ga", 0.0019, 0.2937, 0.7437], ["Ga", 0.6881, 0.9313, 0.62], ["O", 0.1839, 0.6506, 0.2634], ["Ga", 0.9476, 0.7761, 0.3454], ["O", 0.6675, 0.7303, 0.5262], ["O", 0.9879, 0.1413, 0.3576], ["O", 0.3754, 0.7312, 0.5274], ["O", 0.1296, 0.2288, 0.6364], ["Ga", 0.0668, 0.3282, 0.3595], ["H", 0.4799, 0.222, 0.2098], ["H", 0.9797, 0.2525, 0.2139], ["H", 0.4863, 0.7622, 0.2319], ["H", 0.5444, 0.355, 0.2795], ["H", 0.7462, 0.427, 0.8822], ["H", 0.1113, 0.359, 0.8613], ["H", 0.2157, 0.1476, 0.9256], ["H", 0.1548, 0.2051, 0.8831]]}, "structure_after_r2scan": {"lattice_angstrom": [[11.424, 0.0, 0.0], [-5.712, 9.894, 0.0], [0.0, 0.0, 26.03]], "sites_fractional": [["W", 0.1617, 0.6272, 0.0608], ["Se", 0.829, 0.2944, 0.9962], ["Se", 0.8275, 0.2956, 0.1244], ["W", 0.328, 0.9594, 0.0605], ["Se", 0.9958, 0.628, 0.9962], ["Se", 0.9948, 0.627, 0.125], ["W", 0.1618, 0.1266, 0.0607], ["Se", 0.8284, 0.7941, 0.9965], ["Se", 0.8284, 0.7937, 0.1252], ["W", 0.3281, 0.4614, 0.0612], ["Se", 0.994, 0.1276, 0.9973], ["Se", 0.9961, 0.1271, 0.1247], ["W", 0.4954, 0.7948, 0.0609], ["Se", 0.1615, 0.4606, 0.9968], ["Se", 0.1613, 0.4609, 0.1256], ["W", 0.4964, 0.2941, 0.0608], ["Se", 0.1613, 0.9587, 0.9968], ["Se", 0.1617, 0.9601, 0.125], ["W", 0.6619, 0.6276, 0.0608], ["Se", 0.3301, 0.2957, 0.9974], ["Se", 0.3288, 0.2936, 0.1249], ["W", 0.8282, 0.9603, 0.061], ["Se", 0.4947, 0.6277, 0.9969], ["Se", 0.4956, 0.6282, 0.1252], ["W", 0.6624, 0.1275, 0.0604], ["Se", 0.3285, 0.7933, 0.9963], ["Se", 0.3279, 0.7937, 0.1251], ["W", 0.8286, 0.4615, 0.0602], ["Se", 0.4951, 0.1268, 0.9963], ["Se", 0.4948, 0.1253, 0.1241], ["W", 0.9946, 0.7934, 0.0608], ["Se", 0.6618, 0.4612, 0.9962], ["Se", 0.6627, 0.4612, 0.1248], ["W", 0.9948, 0.2945, 0.0612], ["Se", 0.6622, 0.9605, 0.9965], ["Se", 0.6626, 0.9618, 0.1251], ["O", 0.2342, 0.6642, 0.6251], ["O", 0.4435, 0.9308, 0.4521], ["O", 0.1097, 0.51, 0.5116], ["Ga", 0.54, 0.0158, 0.7567], ["Ga", 0.4724, 0.7265, 0.7635], ["O", 0.8714, 0.2642, 0.4854], ["O", 0.1444, 0.7849, 0.5486], ["Ga", 0.821, 0.812, 0.577], ["O", 0.1508, 0.1215, 0.9006], ["Ga", 0.2667, 0.8424, 0.8133], ["O", 0.9228, 0.8542, 0.7295], ["O", 0.6376, 0.6008, 0.7159], ["O", 0.1629, 0.0628, 0.4226], ["O", 0.0787, 0.9495, 0.3194], ["O", 0.5146, 0.8875, 0.603], ["O", 0.4217, 0.5427, 0.4721], ["Ga", 0.5394, 0.6097, 0.6578], ["Ga", 0.1032, 0.833, 0.6125], ["Ga", 0.109, 0.9773, 0.851], ["Ga", 0.5706, 0.5013, 0.7842], ["O", 0.4322, 0.1001, 0.7594], ["O", 0.7769, 0.4111, 0.6688], ["O", 0.7272, 0.8894, 0.3261], ["Ga", 0.3046, 0.0053, 0.7102], ["Ga", 0.7058, 0.2251, 0.6762], ["O", 0.9298, 0.6217, 0.7745], ["O", 0.8322, 0.9832, 0.5756], ["Ga", 0.5557, 0.256, 0.3914], ["Ga", 0.2504, 0.2814, 0.6905], ["O", 0.7373, 0.1003, 0.3943], ["Ga", 0.1989, 0.6539, 0.5558], ["Ga", 0.7656, 0.7962, 0.4624], ["Ga", 0.1197, 0.1023, 0.361], ["O", 0.4275, 0.3993, 0.6776], ["Ga", 0.6018, 0.3978, 0.6865], ["O", 0.8747, 0.8547, 0.393], ["O", 0.2862, 0.0012, 0.8474], ["O", 0.4657, 0.3452, 0.4105], ["O", 0.0819, 0.1458, 0.5234], ["Ga", 0.514, 0.1287, 0.2778], ["Ga", 0.7444, 0.7675, 0.7503], ["O", 0.4824, 0.5796, 0.3592], ["O", 0.7679, 0.6641, 0.3217], ["Ga", 0.8056, 0.2795, 0.4218], ["Ga", 0.8691, 0.6593, 0.8359], ["O", 0.4903, 0.8527, 0.2452], ["O", 0.9342, 0.8467, 0.4985], ["O", 0.4593, 0.1188, 0.347], ["O", 0.5339, 0.2078, 0.6597], ["Ga", 0.5436, 0.48, 0.4594], ["O", 0.9495, 0.1296, 0.7148], ["O", 0.6615, 0.0082, 0.5101], ["O", 0.417, 0.3314, 0.8149], ["O", 0.4517, 0.8475, 0.3405], ["O", 0.9919, 0.4029, 0.4035], ["O", 0.5319, 0.3806, 0.5178], ["O", 0.6916, 0.6223, 0.4309], ["Ga", 0.9356, 0.3826, 0.5428], ["Ga", 0.4113, 0.113, 0.609], ["O", 0.1652, 0.6717, 0.8365], ["Ga", 0.0662, 0.5503, 0.6625], ["O", 0.2274, 0.8494, 0.3546], ["O", 0.6381, 0.8256, 0.4221], ["O", 0.1814, 0.8692, 0.7537], ["Ga", 0.9511, 0.2059, 0.6428], ["O", 0.0127, 0.379, 0.2998], ["Ga", 0.0538, 0.5606, 0.7873], ["O", 0.7007, 0.1777, 0.7457], ["O", 0.4376, 0.5629, 0.7928], ["O", 0.6932, 0.7784, 0.6342], ["O", 0.939, 0.2428, 0.5747], ["O", 0.9774, 0.6251, 0.4569], ["O", 0.07, 0.0724, 0.8068], ["O", 0.8029, 0.4752, 0.8518], ["Ga", 0.8662, 0.1112, 0.5209], ["Ga", 0.0245, 0.5512, 0.2919], ["O", 0.4399, 0.6798, 0.692], ["O", 0.7578, 0.3659, 0.5524], ["O", 0.1878, 0.3411, 0.7477], ["O", 0.4815, 0.0925, 0.5485], ["Ga", 0.3919, 0.7894, 0.6563], ["O", 0.2446, 0.3951, 0.3765], ["O", 0.9339, 0.3711, 0.7912], ["O", 0.6276, 0.4822, 0.6196], ["O", 0.2565, 0.6481, 0.4141], ["O", 0.7353, 0.3583, 0.3711], ["O", 0.2741, 0.9595, 0.6382], ["Ga", 0.2696, 0.0153, 0.3249], ["O", 0.6001, 0.2109, 0.8427], ["Ga", 0.8376, 0.2742, 0.2678], ["O", 0.5619, 0.4066, 0.3126], ["O", 0.7547, 0.1085, 0.6484], ["Ga", 0.3212, 0.8117, 0.2865], ["O", 0.2792, 0.2009, 0.3245], ["O", 0.4361, 0.9333, 0.698], ["Ga", 0.2918, 0.39, 0.8072], ["Ga", 0.7324, 0.3215, 0.7968], ["Ga", 0.3436, 0.8358, 0.3974], ["O", 0.9611, 0.6254, 0.3399], ["Ga", 0.0356, 0.0414, 0.7401], ["Ga", 0.1354, 0.124, 0.5858], ["O", 0.8642, 0.6702, 0.5712], ["O", 0.9843, 0.5178, 0.5954], ["O", 0.3436, 0.9804, 0.2649], ["Ga", 0.7646, 0.4971, 0.3242], ["Ga", 0.4649, 0.3984, 0.5825], ["Ga", 0.9778, 0.7146, 0.5127], ["O", 0.875, 0.0178, 0.4594], ["Ga", 0.4332, 0.1744, 0.8219], ["O", 0.8371, 0.4386, 0.2679], ["O", 0.8788, 0.1852, 0.2207], ["O", 0.0193, 0.7025, 0.6622], ["O", 0.9883, 0.8075, 0.8694], ["O", 0.9856, 0.3609, 0.6789], ["O", 0.4407, 0.5469, 0.5892], ["O", 0.2064, 0.105, 0.7077], ["Ga", 0.6105, 0.9357, 0.3012], ["O", 0.6369, 0.3916, 0.7574], ["Ga", 0.0125, 0.7546, 0.7274], ["Ga", 0.3573, 0.5634, 0.4084], ["O", 0.0287, 0.9388, 0.6015], ["O", 0.4344, 0.856, 0.7955], ["O", 0.1953, 0.352, 0.8662], ["Ga", 0.8036, 0.4996, 0.6036], ["O", 0.3322, 0.2146, 0.5894], ["Ga", 0.4858, 0.9313, 0.5333], ["O", 0.7174, 0.6609, 0.8116], ["Ga", 0.6027, 0.2606, 0.517], ["O", 0.1428, 0.5977, 0.7266], ["Ga", 0.4011, 0.3792, 0.3486], ["Ga", 0.083, 0.553, 0.4447], ["Ga", 0.0427, 0.0249, 0.4721], ["Ga", 0.6202, 0.9747, 0.4415], ["O", 0.6685, 0.1184, 0.2855], ["O", 0.6517, 0.855, 0.7572], ["O", 0.542, 0.2645, 0.2346], ["O", 0.6243, 0.2244, 0.4513], ["Ga", 0.667, 0.7129, 0.3649], ["Ga", 0.831, 0.9999, 0.3836], ["Ga", 0.4824, 0.6564, 0.5308], ["Ga", 0.0033, 0.3001, 0.7432], ["Ga", 0.6897, 0.9389, 0.62], ["O", 0.1847, 0.6574, 0.263], ["Ga", 0.9488, 0.7827, 0.3453], ["O", 0.6688, 0.7391, 0.5257], ["O", 0.9898, 0.1498, 0.3577], ["O", 0.377, 0.7392, 0.5269], ["O", 0.13, 0.2359, 0.6357], ["Ga", 0.0687, 0.3366, 0.3589], ["H", 0.4706, 0.2327, 0.2094], ["H", 0.9756, 0.2225, 0.2199], ["H", 0.4933, 0.7849, 0.2241], ["H", 0.5444, 0.3643, 0.278], ["H", 0.7532, 0.4324, 0.8827], ["H", 0.128, 0.3791, 0.8684], ["H", 0.2252, 0.1527, 0.9246], ["H", 0.1556, 0.2057, 0.8852]]}, "definitions": "The barrier for holes is the channel's valence edge less the insulator's, and that for electrons is the insulator's conduction edge less the channel's. By our own rule, the glass's valence edge passes over one filled level for every 20 anions, which in oxides usually puts it 0.2 to 0.7 eV under the highest, and with nitrogen can put it further. Its conduction edge passes over up to as many empty levels that are spread over fewer than ten atoms.", "run_times": ["r²SCAN and HSE06 on the channel in our DFT code, 2 runs (3 to 12 atoms): 24 to 45 s each on 16 vCPUs (AMD EPYC, Intel Xeon).", "melt, quench and vibrations of the glass with PET-MAD, 6 runs (125 atoms): 2,142 to 2,286 s each on 4 vCPUs (AMD EPYC).", "r²SCAN relaxation of the glass in our DFT code, 6 runs (125 atoms): 135 to 645 s each on 16 vCPUs (AMD EPYC, Intel Xeon).", "levels of the glass in our DFT code, once with HSE06 and twice with dielectric-dependent PBE0, 6 runs (125 atoms): 434 to 827 s each on 16 vCPUs (AMD EPYC).", "melt and quench of the film with PET-MAD, 16 runs (157 atoms): 2,646 to 3,785 s each on 4 vCPUs (AMD EPYC).", "relaxation of the sheet on the film with PET-MAD and D3, 16 runs (193 atoms): 417 to 870 s each on 4 vCPUs (AMD EPYC).", "r²SCAN+rVV10 relaxation of the stack in our DFT code, 15 runs (193 atoms): 83 to 254 s each on 16 vCPUs (AMD EPYC, Intel Xeon).", "r²SCAN+rVV10 relaxation of the stack in our DFT code, with no result as it stopped with an error, 2 runs: 199 to 214 s each on 16 vCPUs (AMD EPYC)."]}